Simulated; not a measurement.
{"formula": "In4Sn3", "space_group": "P2_1/m", "property": "electric field gradients and quadrupole couplings", "method": {"name": "r²SCAN", "program": "dft", "known_error": "In our tests on 74 crystals, 83 quadrupole couplings of various elements lay typically 10% from the measured ones, and within 25% four times in five, though small ones can be far off."}, "notes": ["The gradients are for atoms at rest. Vzz is the tensor's principal value of largest size. A coupling is the size of eQVzz/h, for the isotope's tabulated quadrupole moment Q (Stone, IAEA, INDC(NDS)-0833, 2021). A site's number counts its element's sites in the structure's order.", "Spin–orbit coupling is left out, which can move the gradients at and beside In and Sn. In our tests it moved some heavy elements' by next to nothing, and Bi's in Bi₂Se₃ by over half.", "The remaining notes are on the crystal's structure and ground state.", "r²SCAN puts grey tin, the reference for Sn, about 0.1 eV per atom too far below white tin, the metal (against the real difference in Mehl et al., arXiv:2010.07168). So a metal's formation energy can be about 0.1 eV too high for each Sn atom, as our fit to measured intermetallics also finds, with a wide scatter. That changes its energy above the hull only where elemental Sn is a competing phase."], "caution": "Some of these results are doubtful; see the notes after them.", "values": {"sites": {"In1": {"Vzz_1e21_V_per_m2": -6.35, "asymmetry": 0.21, "Vzz_axis": "along b (towards a neighbouring In)", "isotope": "115In", "quadrupole_coupling_size_MHz": 119, "highest_NQR_line_MHz": 19.7}, "In2": {"Vzz_1e21_V_per_m2": -6.58, "asymmetry": 0.04, "Vzz_axis": "along b (towards a neighbouring In)", "isotope": "115In", "quadrupole_coupling_size_MHz": 123, "highest_NQR_line_MHz": 20.5}, "In3": {"Vzz_1e21_V_per_m2": -5.91, "asymmetry": 0.2, "Vzz_axis": "along b (towards a neighbouring In)", "isotope": "115In", "quadrupole_coupling_size_MHz": 110, "highest_NQR_line_MHz": 18.3}, "In4": {"Vzz_1e21_V_per_m2": -7.55, "asymmetry": 0.1, "Vzz_axis": "along b (towards a neighbouring Sn)", "isotope": "115In", "quadrupole_coupling_size_MHz": 141, "highest_NQR_line_MHz": 23.5}, "Sn1": {"Vzz_1e21_V_per_m2": null}, "Sn2": {"Vzz_1e21_V_per_m2": -8.6, "asymmetry": 0.15}, "Sn3": {"Vzz_1e21_V_per_m2": null}}}, "structure": {"cell": {"a": 8.519, "b": 6.031, "c": 8.536, "beta": 119.78}, "sites": [["In", "2e", 0.0009, 0.25, 0.4967], ["In", "2e", 0.4269, 0.25, 0.7861], ["In", "2e", 0.5713, 0.25, 0.2133], ["In", "2e", 0.7156, 0.25, 0.644], ["Sn", "2e", 0.1428, 0.25, 0.9344], ["Sn", "2e", 0.2851, 0.25, 0.3531], ["Sn", "2e", 0.8611, 0.25, 0.0726]], "relaxed_in": "r²SCAN", "starting_structure": "a calculated one from the Alexandria database"}, "ground_state": {"method": "r²SCAN", "program": "dft", "energy_above_hull_meV_per_atom": 57, "magnetic_order": "none"}, "notes_on_the_results": {"notes": ["In 10²¹ V/m², Vzz comes out as −6.11 (asymmetry 0.29) at Sn1 and −6.28 (asymmetry 0.34) at Sn3. That isn't given as a value, since it changes much with the k-points.", "At In1, a coarser mesh of k-points changes the gradient by 14%.", "At In2, a coarser mesh of k-points changes the gradient by 7%.", "At In3, a coarser mesh of k-points changes the gradient by 8%.", "At In4, a coarser mesh of k-points changes the gradient by 9%.", "By Löwdin's projections, In1's p orbital along the axis of Vzz holds 0.64 electrons, and the two across it 0.57 each on average; In2's p orbital along the axis of Vzz holds 0.64 electrons, and the two across it 0.57 each on average; In4's p orbital along the axis of Vzz holds 0.63 electrons, and the two across it 0.57 each on average. These counts move charge from anions to cations, so they compare only between sites with like neighbours, and to about 0.03 electron. In our tests an imbalance of under 0.2 electron followed the gradient poorly.", "At Sn2, a coarser mesh of k-points may change the gradient by up to a quarter, or by 0.04 × 10²¹ V/m² where it is small.", "The remaining notes are on the crystal's structure and ground state.", "The crystal's relaxation began in space group P-1 with 14 atoms in the primitive cell, and ended within 0.03 Å of the higher symmetry of space group P2_1/m."]}, "run_times": {"this_property": ["r²SCAN single point with electric field gradients, 2 runs (14 atoms): 18 s (240 k-points) and 49 s (576 k-points) on 16 vCPUs (AMD EPYC).", "r²SCAN single point (14 atoms, 240 k-points): 37 s on 16 vCPUs (AMD EPYC).", "Together these used 28 vCPU-minutes."]}}